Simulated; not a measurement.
{"formula": "Sr3Al2Ge3", "space_group": "Cmcm", "property": "electric field gradients and quadrupole couplings", "method": {"name": "r²SCAN", "program": "dft", "known_error": "In our tests on 74 crystals, 83 quadrupole couplings of various elements lay typically 10% from the measured ones, and within 25% four times in five, though small ones can be far off."}, "notes": ["The gradients are for atoms at rest. Vzz is the tensor's principal value of largest size. A coupling is the size of eQVzz/h, for the isotope's tabulated quadrupole moment Q (Stone, IAEA, INDC(NDS)-0833, 2021). A site's number counts its element's sites in the structure's order."], "caution": "Some of these results are doubtful; see the notes after them.", "structure": {"cell": {"a": 4.446, "b": 12.381, "c": 15}, "sites": [["Sr", "4c", 0, 0.1568, 0.25], ["Sr", "8f", 0, 0.4317, 0.108], ["Al", "8f", 0, 0.2626, 0.5924], ["Ge", "4c", 0, 0.8433, 0.25], ["Ge", "8f", 0, 0.1402, 0.0482]], "relaxed_in": "r²SCAN", "starting_structure": "a calculated one from the Alexandria database"}, "values": {"sites": {"Sr1": {"Vzz_1e21_V_per_m2": -6.15, "asymmetry": 0.3, "isotope": "87Sr", "quadrupole_coupling_size_MHz": 45.3, "highest_NQR_line_MHz": 7.5}, "Sr2": {"Vzz_1e21_V_per_m2": 3.71, "asymmetry": 0.72, "isotope": "87Sr", "quadrupole_coupling_size_MHz": 27.4, "highest_NQR_line_MHz": 4.36}, "Al": {"Vzz_1e21_V_per_m2": 0.76, "asymmetry": 0.83, "Vzz_axis": "at 87° to its shortest bond (to Ge)", "isotope": "27Al", "quadrupole_coupling_size_MHz": 2.71, "highest_NQR_line_MHz": 0.737}, "Ge1": {"Vzz_1e21_V_per_m2": -12.2, "asymmetry": 0.02, "isotope": "73Ge", "quadrupole_coupling_size_MHz": 57.9, "highest_NQR_line_MHz": 9.66}, "Ge2": {"Vzz_1e21_V_per_m2": 2.86, "asymmetry": 0.3, "isotope": "73Ge", "quadrupole_coupling_size_MHz": 13.6, "highest_NQR_line_MHz": 2.24}}}, "ground_state": {"method": "r²SCAN", "program": "dft", "energy_above_hull_meV_per_atom": 30, "magnetic_order": "none"}, "notes_on_the_results": {"notes": ["By Löwdin's projections, Al's p orbital along the axis of Vzz holds 0.65 electrons, and the two across it 0.66 each on average. These counts move charge from anions to cations, so they compare only between sites with like neighbours, and to about 0.03 electron. In our tests an imbalance of under 0.2 electron followed the gradient poorly.", "At Sr1, Sr2, Ge1 and Ge2, a coarser mesh of k-points may change the gradient by up to a quarter, or by 0.04 × 10²¹ V/m² where it is small.", "Where the asymmetry is near 1, Vzz's sign and axis say little."]}, "run_times": {"this_property": ["r²SCAN single point with electric field gradients, 2 runs (16 atoms): 16 s (480 k-points) and 23 s (240 k-points) on 16 vCPUs.", "r²SCAN single point (16 atoms, 240 k-points): 13 s on 16 vCPUs (AMD EPYC).", "Together these used 14 vCPU-minutes."]}}